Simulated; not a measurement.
{"formula": "Mg4Ta2O9", "space_group": "P-3c1", "property": "the gap and the moments in a hybrid functional", "method": {"name": "a hybrid functional, starting from the crystal as relaxed in r²SCAN", "program": "dft", "settings": {"hybrid": "PBE0"}, "run_in": "PBE0", "as_run": ["The DFT code calculated the crystal as relaxed in r²SCAN, with no atom moved, in PBE0, which has 25% exact exchange at every range, with the rest of exchange and correlation from PBE."], "in_general": "Bands and any moments are made self-consistent in the hybrid from the ground state's magnetic order, with atoms held and without spin–orbit coupling. The less a crystal screens, the more exact exchange it needs. In our tests against 125 nonmagnetic solids' measured gaps, HSE06 was mostly nearer where PBE0 gave under 5 eV, which averaged 0.5 too wide. PBE0 was nearer above. Beyond 6.5 eV both fell short. The DFT code gives the levels and the moments, and our own scripts find the band edges among them."}, "notes": ["The DFT code calculated the crystal as relaxed in r²SCAN, with no atom moved, in PBE0, which has 25% exact exchange at every range, with the rest of exchange and correlation from PBE."], "structure": {"cell": {"a": 5.155, "c": 14.029}, "sites": [["Mg", "4d", "1/3", "2/3", 0.0162], ["Mg", "4d", "1/3", "2/3", 0.3094], ["Ta", "4c", 0, 0, 0.1427], ["O", "6f", 0.2885, 0, 0.25], ["O", "12g", 0.0287, 0.3467, 0.9153]], "relaxed_in": "r²SCAN", "starting_structure": "a measured one from the Crystallography Open Database"}, "values": {"band_gap_by_PBE0_in_eV": 6.74}, "notes_on_the_results": {"notes": ["Band gap (PBE0): 6.74 eV, direct, at Γ. r²SCAN's own gap is 4.85 eV, and direct."]}, "run_times": {"this_calculation": ["PBE0 single point with band energies (30 atoms, 36 k-points, bands at 3 k-points): 5.4 min on 16 vCPUs (Intel Xeon)."]}}